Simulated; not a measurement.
{"step": "HfH(NH2)F* → HfH(NH2)* + F*", "face": "HfN(100)", "about": "Part of a network of reactions for the thermal atomic layer deposition of HfN on itself. The slab was cut from the crystal at rev-vdW-DF2's lattice (a = 4.529 Å), and is 6.9 Å thick, with its lowest 50% of atoms held and Hf and N outermost. In rev-vdW-DF2 it had the lowest surface energy of 6 endings with the film's own formula, of 6 low-index faces that aren't polar, each in its smallest cell. In rev-vdW-DF2's tests of this slab with Cl, CO and an adatom, a finer k-mesh than the energies' moved an energy of adsorption by up to 0.02 eV (1.1%), a wider cell (where the site was the same) by 0.01 eV (0.6%), and more held layers by 0.07 eV (3.0%), where the percentages are of those energies' mean size. Its low work function can bring the program's warning of density in the vacuum, but 7.5 Å more vacuum moved the energies of NH₃, NH₂ and Br by at most 0.001 eV (0.1% of their binding). Vibrations are taken on a rigid slab, so by the reduced mass the stretch of a bond to one of its N, other than H's, can be a quarter or more too low.", "method": "Plane-wave PAW DFT in our DFT code. rev-vdW-DF2 made the structures and vibrations, from starts that learned potentials proposed, and r²SCAN+rVV10, optB88-vdW and RPBE are single points on those structures. optB88-vdW is close kin to rev-vdW-DF2, so their agreement shows little, and RPBE has no dispersion, so it binds large fragments too weakly. A star marks what is adsorbed. Each fragment is alone in its cell on a clean face, where a film that grows is crowded and rough. Energies are electronic, with no zero-point energy unless they say so. The slab is Hf40N40, with its lowest 40 atoms held, in a cell of 1.03 nm² by 22.5 Å, with a dipole correction. Its k-mesh is 2×2 shifted for structures and 3×3 for energies, which are extrapolated from a Gaussian smearing of 0.2 eV. Each energy had a search for lower electronic states. rev-vdW-DF2's also tested for a magnet, and the other methods have spin only where it found one. Wavenumbers are with the slab held still, so by the reduced mass the stretch of a bond to one of its atoms is too low, by up to about half where that atom is much the lighter. Reactants and products are each at their lowest found, and apart, from runs that aren't among those timed here. Atoms count as bonded within 1.22 times the sum of their covalent radii plus 0.1 Å, and hollows of different stacking aren't told apart.", "search": "The learned potential PET-MAD began 18 scans and 40 guesses with the bonds half made, and refined the lowest, which it also tried at 24 other places. Another learned potential climbed from 32 copies of the lowest tops. DFT tried 1 of the lowest paths, and a lower one may exist. Moves between sites and conformers are taken to be faster than the step. One calculator jumped between all these structures, which is the likely cause of any warning on its trajectory's energy.", "known_errors": ["Against 15 barriers of small molecules on Ru, Rh, Ir and NiAl, derived from measurements (three are those of functionals that match molecular beams, one of them RPBE), the mean absolute error was 0.41 eV (46% of the mean size) in rev-vdW-DF2, 0.50 (55%) in r²SCAN+rVV10, 0.35 (39%) in optB88-vdW and 0.16 (18%) in RPBE. On average rev-vdW-DF2 put the 7 from the gas 0.56 eV (77%) too low, the 5 splittings on the surface 0.29 eV (31%) too low and the 3 recombinations 0.28 eV (22%) too high. In rev-vdW-DF2, 29 differences between them of over 0.2 eV (0.87 on average) were 58% off, and 86% had the right sign. So rev-vdW-DF2 missed our pass mark (0.2 eV and 25%, with differences under 50% off and 85% right in sign). RPBE met it. Trends between faces are barely tested. No measured case had a halogen, a precursor or a large ligand, or was on Mo or a silicide.", "In all 26 whole reactions that were checked against tabulated enthalpies (of metal halides, carbonyls and RuO₄), all four methods put the way from the gaseous precursor to the film too far uphill, by a mean 1.6 to 1.9 eV a molecule (47% to 57% of the mean size). Their spread doesn't show this error, and how it's shared among the steps is unknown.", "A random 162 steps were searched again on PET-MAD alone, about three times as hard and from another seed. In rev-vdW-DF2 its top was over 0.1 eV lower (about 14% of a typical barrier) in 24, and that much higher in 11. Only 10 of the lower ones were converged saddles that lead to the products, and those were at most 0.5 eV lower.", "As a test of the program alone, VASP made r²SCAN+rVV10 single points on the same structures for 1099 steps of smaller fragments without spin. Its barriers differed from our DFT code's by a mean 0.004 eV (0.6% of their mean size), and by at most 0.03."], "outcome": "The top is a saddle that was converged on DFT's forces, with a negative curvature along its mode. DFT relaxations from its two sides gave the structures before and after it. Those could stop at 0.05 eV/Å, so either may be a shelf and no true minimum.", "top_above_the_reactants_eV": {"rev-vdW-DF2": 1.08, "r²SCAN+rVV10": 1.11, "optB88-vdW": 1.02, "RPBE": 1.03, "range": "0.09 eV, 8% of their mean size (0.09 eV without RPBE)"}, "reaction_energy_eV": {"rev-vdW-DF2": 0.34, "r²SCAN+rVV10": 0.31, "optB88-vdW": 0.28, "RPBE": 0.17, "range": "0.17 eV, 62% of their mean size (0.06 eV without RPBE)", "signs": "agree"}, "rates": {"about": "By transition-state theory, at kT/h over the highest in free energy of the top and the two sides, with no tunnelling, diffusion or count of equivalent paths. Where two fragments meet, a constant is per site, and is to be multiplied by both coverages. The adsorbate's atoms vibrate harmonically on a rigid slab, with imaginary modes and those under 50 cm⁻¹ raised to that, which understates the entropy of what is loosely bound.", "°C": [200, 300, 400], "forward": {"rev-vdW-DF2_zero_point_change_to_the_top_eV": -0.02, "rev-vdW-DF2_prefactor_over_the_top_at_300_°C_per_s": "5.8e+12", "log10_rate_constant_per_s": {"rev-vdW-DF2": [1.5, 3.5, 4.9], "r²SCAN+rVV10": [1.2, 3.2, 4.6], "optB88-vdW": [2.1, 4.0, 5.3], "RPBE": [2.0, 3.9, 5.2], "range": [0.9, 0.8, 0.7], "range_without_RPBE": [0.9, 0.8, 0.7]}}, "backward": {"rev-vdW-DF2_zero_point_change_to_the_top_eV": -0.01, "rev-vdW-DF2_prefactor_over_the_top_at_300_°C_per_s": "2.4e+12", "log10_rate_constant_per_s": {"rev-vdW-DF2": [4.5, 5.9, 6.9], "r²SCAN+rVV10": [3.9, 5.4, 6.4], "optB88-vdW": [4.5, 5.9, 6.9], "RPBE": [3.3, 4.9, 6.0], "range": [1.2, 1.0, 0.9], "range_without_RPBE": [0.6, 0.5, 0.5]}}}, "in_rev-vdW-DF2": {"apart": {"HfH(NH2)F*": "Hf to 4 Hf and 1 N; F to 1 Hf; H to 1 Hf; N to 1 Hf", "HfH(NH2)*": "Hf to 4 Hf and 1 N; H to 1 Hf; N to 1 Hf", "F*": "F to 1 Hf"}, "along_the_path": {"before": {"eV_against_the_top_on_the_structures_mesh": -0.77, "parting_Hf1–F2_Å": 2.17, "bonded": "Hf to 4 Hf and 1 N; F to 1 Hf; H to 1 Hf; N to 1 Hf"}, "top": {"eV_against_the_top_on_the_structures_mesh": 0.0, "parting_Hf1–F2_Å": 3.53, "bonded": "Hf to 4 Hf and 1 N; F to 2 Hf; H to 1 Hf; N to 1 Hf"}, "after": {"eV_against_the_top_on_the_structures_mesh": -0.69, "parting_Hf1–F2_Å": 5.06, "bonded": "Hf to 4 Hf and 1 N; F to 1 Hf; H to 1 Hf; N to 1 Hf"}}, "at_the_top": {"bonds_to_the_slab_Å": {"Hf1–N(s)": [2.05], "Hf1–Hf(s)": [2.99, 3.06, 3.12, 3.17], "F2–Hf(s)": [2.12, 2.64], "H3–Hf(s)": [2.02], "N4–Hf(s)": [2.32]}, "own_bonds_Å": {"Hf1–H3": 2.03, "Hf1–N4": 2.17, "N4–H5": 1.03, "N4–H6": 1.03}, "bader_charge_e": -0.99, "bader_charges_e": {"Hf1": 1.12, "F2": -0.8, "H3": -0.65, "N4": -1.36, "H5": 0.36, "H6": 0.34}, "work_function_eV": {"clean": 2.87, "with_it": 3.05}, "d_band_centre_of_the_bonded_atoms_when_clean_eV": 1.44, "largest_move_of_a_slab_atom_Å": 0.27, "wavenumbers_cm-1": "84i 74 91 110 162 209 308 367 428 468 508 603 643 1090 1256 1452 3310 3398", "structure_Å": "Hf1 0.00 0.00 2.03; F2 -0.65 -3.46 1.83; H3 -1.89 0.75 1.98; N4 1.80 -1.17 2.30; H5 1.68 -2.12 2.68; H6 2.60 -0.74 2.79; Hf(s) 2.04 -1.20 -0.01; Hf(s) -1.06 -2.30 0.11; Hf(s) 1.02 1.93 -0.02; Hf(s) -2.11 0.85 -0.02; N(s) -0.05 -0.18 -0.02; Hf(s) -0.06 -5.19 -0.07"}}, "run_times": ["a search for a fragment's poses with the learned potential PET-MAD (86 atoms): 389 s on 16 vCPUs (AMD EPYC).", "a search for a step's saddles with the learned potential PET-MAD (86 atoms): 1,609 s on 16 vCPUs (Intel Xeon).", "rev-vdW-DF2 search for a saddle and its ends in our DFT code, with the learned potential PET-MAD choosing the steps (86 atoms): 1,030 s on 16 vCPUs (Intel Xeon).", "rev-vdW-DF2 relaxation of a slab in our DFT code (80 atoms): 41 s on 16 vCPUs (AMD EPYC).", "rev-vdW-DF2 single point on a slab in our DFT code, with a search for lower electronic states, 3 runs (80 to 86 atoms): 29 to 578 s each on 16 vCPUs (AMD EPYC).", "r²SCAN+rVV10 single point on a slab in our DFT code, with a search for lower electronic states, 2 runs (80 to 86 atoms): 300 to 399 s each on 16 vCPUs (Intel Xeon).", "optB88-vdW single point on a slab in our DFT code, with a search for lower electronic states, 2 runs (80 to 86 atoms): 69 to 164 s each on 16 vCPUs (AMD EPYC, Intel Xeon).", "RPBE single point on a slab in our DFT code, with a search for lower electronic states, 2 runs (80 to 86 atoms): 51 to 112 s each on 16 vCPUs (AMD EPYC, Intel Xeon).", "searches for saddles and their ends with a learned potential, and not DFT (86 atoms): 16 s on one shared H100.", "rev-vdW-DF2 force constants of an adsorbate by finite differences in our DFT code (86 atoms): 1,724 s on 16 vCPUs (AMD EPYC)."]}